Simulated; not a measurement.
{"formula": "TaC", "space_group": "Fm-3m", "property": "vacancy", "of": {"defect": "Ta vacancy", "charge": 0}, "method": {"name": "r²SCAN supercell, relaxed in a fixed cell", "program": "dft", "known_error": "In 25 pure metals the vacancy's energy was 0.3 eV from the measured one on average and up to 1.1 eV off; no alloy or metallic compound was checked, and of magnetic compounds only two oxides, whose O vacancies were 0.3 and 0.9 eV too high."}, "notes": ["It is in a supercell of 54 atoms that repeats every 9.5 Å.", "In the compound the chemical potential of Ta is at most its element's, and wherever it is lower, the vacancy costs less by as much.", "The values leave out spin–orbit coupling."], "caution": "Some of these results are doubtful; see the notes after them.", "structure": {"cell": {"a": 4.462}, "sites": [["Ta", "4a", 0, 0, 0], ["C", "4b", 0.5, 0.5, 0.5]], "relaxed_in": "r²SCAN", "starting_structure": "a measured one from the Crystallography Open Database"}, "values": {"formation_energy_with_its_atom_put_in_its_element_eV": 3.24, "the_same_with_no_atom_moved_eV": 4.17, "element_as": "bcc Ta (space group Im-3m)", "change_of_net_moment_muB": 0.0}, "ground_state": {"method": "r²SCAN", "program": "dft", "energy_above_hull_meV_per_atom": 0, "magnetic_order": "none"}, "notes_on_the_results": {"notes": ["The energy with no atom moved is rough, since it adds the gain by relaxing as found on the relaxation's coarser k-points.", "Relaxing moves the nearest atoms: 6 C by 0.04 Å outwards.", "The final run's finer k-points raised the vacancy's energy by 0.18 eV, which is included. A learned potential (PET-OMat) gave DFT its first guess, and found no other low minimum by pushing the atoms around this vacancy. A further starting structure for DFT had two opposite C inside the vacancy as a dimer, which published calculations find lowest in rock-salt carbides of Ti, Zr, Hf and V, though not of Nb or Ta (Smirnova et al., arXiv:2310.04841). That gave no lower form. Also relaxed: the same site from a starting structure with a dimer, 5.37 eV higher (its largest move is C's 2.35 Å and its shortest new contact is C–C at 1.46 Å). That comparison is only on the relaxation's coarser k-points."]}, "run_times": {"this_property": ["The learned potential PET-OMat, relaxations of a supercell with a vacancy (53 atoms, 1 defect position): 19 s on 16 vCPUs (AMD EPYC).", "r²SCAN relaxation in a fixed cell, 3 runs (3×3×3 k-mesh): from 10 s (53 atoms, 4 steps) to 22 s (53 atoms, 7 steps) on 16 vCPUs (AMD EPYC), summing to 44 s.", "r²SCAN single point, 6 runs: from 13 s (53 atoms, 3×3×3 k-mesh, spin-polarised) to 25 s (53 atoms, 6×6×6 k-mesh) on 16 vCPUs (AMD EPYC), summing to 2.0 min.", "r²SCAN single point, 3 runs: from 4 s (2 atoms, 9×9×9 k-mesh) to 21 s (53 atoms, 3×3×3 k-mesh) on 4 vCPUs, summing to 35 s.", "Together these used 51 vCPU-minutes.", "Its runs, timed or not, include those on the perfect crystal, but not any shared ones behind its element's energy."]}}